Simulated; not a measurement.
{"formula": "FeTi3(PO4)6", "space_group": "R3", "property": "band gap", "method": {"name": "HSE06, without phonons or spin–orbit coupling", "program": "dft", "known_error": "In our tests on 44 magnetic insulators of 3d metals, HSE06 missed the measured gap, mostly an edge of absorption, by 0.7 eV on average, and was usually too wide."}, "notes": ["The least direct gap is taken within one spin.", "HSE06's band edges were sought on its k-mesh, at points where the ground state's bands lie at or near their edges, and where its own levels pointed to a narrower gap. So a place that symmetry doesn't fix is usually taken from those bands, and is only rough.", "HSE06 can hold up moments and open a false gap in a compound that is really a metal, as many with one d electron or a mixed valence are.", "Coordinates of k are in the reciprocal axes of the conventional cell.", "The remaining notes are on the crystal's structure and ground state.", "r²SCAN+U can choose the wrong magnetic order, or give one to a crystal that really has none."], "caution": "The crystal's structure or ground state is in some doubt; see the notes after the results.", "values": {"band_gap_eV": 0.72, "gap_type": "indirect", "valence_top_at": "zone-boundary point k = (0, 0, 1.5)", "conduction_bottom_at": "Γ", "least_direct_gap_eV": 0.79, "least_direct_gap_at": "near k = (0.08, 0.15, 0.08)", "sizes_of_the_largest_moments_within_atomic_spheres_μB": {"Fe": 4.08, "O": 0.29}}, "structure": {"cell": {"a": 8.565, "c": 21.805}, "sites": [["Fe", "3a", 0, 0, -0.0004], ["Ti", "3a", 0, 0, 0.2181], ["Ti", "3a", 0, 0, 0.4967], ["Ti", "3a", 0, 0, 0.7158], ["P", "9b", 0.0002, 0.2849, 0.1079], ["P", "9b", -0.0028, 0.7164, 0.607], ["O", "9b", 0.0023, 0.8165, 0.2682], ["O", "9b", 0.0029, 0.8181, 0.5492], ["O", "9b", 0.0598, 0.2103, 0.7641], ["O", "9b", 0.0429, 0.2079, 0.0512], ["O", "9b", 0.1756, 0.7115, 0.3299], ["O", "9b", 0.1464, 0.4819, 0.1143], ["O", "9b", 0.1552, 0.4766, 0.8318], ["O", "9b", 0.1825, 0.7351, 0.6168]], "relaxed_in": "r²SCAN+U (U = 2.5 eV on Fe and 1.4 eV on Ti)", "starting_structure": "a calculated one from the Materials Project"}, "ground_state": {"method": "r²SCAN+U", "program": "dft", "energy_above_hull_meV_per_atom": 90, "band_gap_eV": 0.09, "magnetic_order": "ferromagnetic"}, "notes_on_the_results": {"notes": ["Both edges belong to the minority spin.", "The remaining notes are on the crystal's structure and ground state.", "The Fe ions lie on a symmetry axis and, by a rough count from the net moment, may have their d level partly filled. Uniform strains that split it led to no clearly lower state, but no run started from a Jahn–Teller distortion that alternates from ion to ion. So r²SCAN+U could have missed a gap that needs such a distortion, or an order of the orbitals or charges."]}, "run_times": {"this_property": ["HSE06 single point with band energies, 4 runs (34 atoms, 16 k-points, spin-polarised): from 2.2 min (bands at 7 k-points) to 6.1 min (bands at 18 k-points) on 16 vCPUs (AMD EPYC), summing to 17 min.", "PBEsol+U single point, 2 runs (34 atoms, 9 k-points, spin-polarised): 15 to 17 s each on 4 vCPUs (AMD EPYC).", "PBEsol+U search for the lowest filling of the orbitals (34 atoms, 9 k-points, spin-polarised, light settings): 24 s on 4 vCPUs (AMD EPYC).", "Together these used 4.6 vCPU-hours."]}}